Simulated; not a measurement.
{"formula": "LaPtAuIn2", "space_group": "P4/nmm", "property": "Mössbauer parameters", "of": {"nucleus": "197Au"}, "method": {"name": "r²SCAN", "program": "dft", "known_error": "Those of linear gold(I) were 11 to 38% too small, and those of square-planar gold(III) up to 1.9 mm/s off, most of all where the measured one is near zero."}, "notes": ["Spin–orbit coupling is left out, which can move the gradients at and beside Pt, Au and In. In our tests it moved some heavy elements' by next to nothing, and Bi's in Bi₂Se₃ by over half.", "The line was fitted to shifts from −1.47 to +2.45 mm/s, so one outside that range may be further off."], "values": {"sites": {"Au": {"isomer_shift_mm_per_s": null, "quadrupole_splitting_mm_per_s": -0.58, "Vzz_1e21_V_per_m2": -5.5, "asymmetry": 0, "Vzz_axis": "along c"}}}, "structure": {"origin_choice": 2, "cell": {"a": 4.575, "c": 11.217}, "sites": [["La", "2c", 0.25, 0.25, 0.257], ["Pt", "2c", 0.25, 0.25, 0.6325], ["Au", "2a", 0.75, 0.25, 0], ["In", "2b", 0.75, 0.25, 0.5], ["In", "2c", 0.25, 0.25, 0.8651]], "relaxed_in": "r²SCAN", "starting_structure": "a calculated one from the Open Quantum Materials Database"}, "ground_state": {"method": "r²SCAN", "program": "dft", "energy_above_hull_meV_per_atom": 41, "magnetic_order": "none"}, "notes_on_the_results": {"notes": ["The parameters are for atoms at rest. Velocities are for the γ ray of 77.3 keV. The splitting has the sign of eQVzz, for the ground level's tabulated quadrupole moment Q of +547 mb (Stone, IAEA, INDC(NDS)-0833, 2021).", "At Au the isomer shift comes out as +3.11 mm/s.", "By Löwdin's projections in the DFT code, Au's d orbitals hold 9.66 electrons, and dxy + dx²−y² − (dxz + dyz)/2 − dz² is +0.02, with z along the axis of Vzz. These counts move charge from anions to cations, so they compare only between sites with like neighbours, and to about 0.03 electron. A positive imbalance makes Vzz more positive, but uneven p orbitals, which aren't counted, often outweigh it.", "The isomer shift is against a source in Pt, from the density at the nucleus by a straight line that is fitted to the measured shifts of 12 sites. It misses those by nearly a fifth of their range, so the shift isn't given as a value."]}, "run_times": {"this_property": ["r²SCAN single point with electric field gradients (10 atoms, 1,620 k-points): 56 s on 4 vCPUs (Intel Xeon).", "r²SCAN single point with electric field gradients on a coarser k-mesh as a check (10 atoms, 784 k-points): 44 s on 4 vCPUs (Intel Xeon).", "r²SCAN single point (10 atoms, 384 k-points): 39 s on 4 vCPUs (Intel Xeon).", "Together these used 9.3 vCPU-minutes."]}}